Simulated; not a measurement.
{"formula": "Y2NiSb", "space_group": "Pnma", "property": "relaxed structure and formation energy", "method": {"name": "r²SCAN", "program": "dft", "known_error": "On compounds other than oxides and halides in our tests, it missed measured formation enthalpies by 0.06 eV per atom and volumes by 1.6% on average. Its competing phases and elements may have used any of our builds. Put on one zero, their energies agreed within 0.13 meV per atom in nine of ten, but about one magnetic run in fifty ended in another state."}, "notes": ["A learned potential took the relaxation's first steps, and DFT finished it. No distortion of lower symmetry was looked for, except any that an order of spins or orbitals brings, so the crystal may be unstable against one.", "The values with spin–orbit coupling rest on a further run, with no atom moved and the spins started along c. All the others leave it out.", "The hull is built from a list of measured and predicted phases of these elements, in the same method. Most of those were relaxed by a learned potential and then loosely by DFT, which in a few left the potential's cell as it was.", "In our tests the cohesive energies of 22 transition metals missed by 0.4 eV per atom on average, and a compound carries its elements' errors in proportion.", "The states at the Fermi level are averaged over about 0.1 eV.", "A label such as Y1 counts that element's sites, in the structure's order.", "The formation energy is relative to hcp Y (ferromagnetic in r²SCAN, unlike the real metal; the moments lower that metal by about 40 meV per Y atom), ferromagnetic fcc Ni and rhombohedral Sb.", "Our list of phases has no other structure of this formula, so none was compared."], "caution": "Some of these results are doubtful; see the notes after them.", "values": {"formation_energy_eV_per_atom": -0.881, "energy_above_hull_meV_per_atom": 6, "cohesive_energy_eV_per_atom": 4.74, "band_gap_eV": 0.0, "states_at_fermi_level_per_eV_per_atom": 0.76, "unenhanced_sommerfeld_coefficient_mJ_per_K2_per_mol_of_atoms": 1.79, "density_g_per_cm3": 6.15, "volume_Å3_per_atom": 24.2, "magnetic_order": "ferromagnetic", "kind_of_order_is_decided_in_this_method": false, "net_moment_μB_per_formula_unit": 0.54, "formation_energy_with_spin_orbit_eV_per_atom": -0.881, "band_gap_with_spin_orbit_eV": 0.0, "states_at_fermi_level_with_spin_orbit_per_eV_per_atom": 0.77, "dimensions_of_bonding": 3, "is_polar": false, "nearest_neighbours_Å": {"Ni–Ni": 2.48, "Ni–Sb": 2.6, "Y–Ni": 2.7}, "neighbours": {"Y1": "3 Ni (1 at 2.70 and 2 at 2.96 Å), 4 Sb (2 at 3.12 and 2 at 3.21 Å) and 1 Y at 3.47 Å", "Y2": "3 Ni (1 at 2.81 and 2 at 2.86 Å), 4 Sb (3 at 3.25 and 1 at 3.46 Å) and 1 Y at 3.47 Å", "Ni": "2 Ni at 2.48 Å, 1 Sb at 2.60 Å and 6 Y at 2.70 to 2.96 Å", "Sb": "1 Ni at 2.60 Å and 8 Y at 3.12 to 3.46 Å"}, "lowest_mixture_of_other_formulas": [{"formula": "YNi", "space_group": "Pnma", "share_of_atoms": 0.5, "formation_energy_eV_per_atom": -0.374, "structure_is_from": "the Materials Project"}, {"formula": "YSb", "space_group": "Fm-3m", "share_of_atoms": 0.5, "formation_energy_eV_per_atom": -1.399, "structure_is_from": "the Materials Project"}], "energy_above_that_mixture_meV_per_atom": 6}, "structure": {"cell": {"a": 7.861, "b": 4.292, "c": 11.473}, "sites": [["Y", "4c", 0.0363, 0.25, 0.1998], ["Y", "4c", 0.2845, 0.25, 0.9501], ["Ni", "4c", 0.4296, 0.25, 0.5238], ["Sb", "4c", 0.1653, 0.25, 0.6598]], "relaxed_in": "r²SCAN", "before_relaxation": {"source": "a guess, made by putting other elements into another crystal's structure, and relaxing or resizing it with learned potentials", "space_group": "Pnma", "cell": {"a": 7.883, "b": 4.3, "c": 11.398}, "sites": [["Y", "4c", 0.0389, 0.25, 0.1991], ["Y", "4c", 0.2807, 0.25, 0.948], ["Ni", "4c", 0.4291, 0.25, 0.522], ["Sb", "4c", 0.1641, 0.25, 0.6598]]}}, "notes_on_the_results": {"notes": ["The relaxed crystal is itself among the listed phases, one built by analogy with a form of La₂NiSb.", "The magnetic order is undecided, since a rougher run with opposed spins, which are slight within the atomic spheres, ended near or below parallel spins and wasn't followed up. DFT often gives a metal weak moments that the real one lacks, so this one's may not be real."]}, "run_times": {"relaxation_and_ground_state": ["The learned potential PET-OMat, first guess at the structure, which DFT may not use (16 atoms): 8 s on 4 vCPUs (Intel Xeon).", "r²SCAN single point, 2 runs (16 atoms): 18 s (96 k-points, light settings) and 29 s (30 k-points, spin-polarised) on 4 vCPUs (AMD EPYC).", "r²SCAN single point, 10 runs: from 15 s (16 atoms, 240 k-points) to 94 s (32 atoms, 48 k-points, spin-polarised, light settings) on 16 vCPUs (AMD EPYC), summing to 5.3 min.", "r²SCAN relaxation, 2 runs (16 atoms, 120 k-points, 5 steps): 18 s and 30 s (spin-polarised) on 16 vCPUs (AMD EPYC).", "r²SCAN single point with band energies (16 atoms, 240 k-points, bands at 126 k-points, spin-polarised): 77 s on 16 vCPUs (AMD EPYC).", "r²SCAN single point with density of states (16 atoms, 72 k-points, 576-point k-mesh for the density of states, spin-polarised): 38 s on 16 vCPUs (AMD EPYC).", "r²SCAN+SOC single point with density of states (16 atoms, 72 k-points, 576-point k-mesh for the density of states): 2.6 min on 16 vCPUs (AMD EPYC).", "Together these used 2.9 vCPU-hours."]}}